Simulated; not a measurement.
{"material": "amorphous La₀.₈Nb₀.₂O₁.₇ on monolayer WS₂", "family": "amorphous insulators on monolayer channels", "design": {"channel": "WS2", "host": "La", "guest": "Nb", "share": 0.2, "nitrogen": 0}, "what": "one periodic stack of amorphous La₀.₈Nb₀.₂O₁.₇ and monolayer WS₂, with two interfaces", "formula": "La32Nb8W12H8O72S24", "method": "A stack is periodic, with one perfect trigonal prismatic sheet of 12 formula units between the two faces of a film of the insulator. The film was melted and quenched alone by the learned potential PET-MAD, with every mass set to 25 u, and four hydrogens on each face, which extra anions balance (two H₂O in an oxide). Restraints kept it within 21 Å, the anions apart, and each hydrogen on an anion near its face. That potential, with D3's dispersion, laid the sheet on the film and set the stack's height. Then r²SCAN+rVV10 relaxed its atoms for up to about eight steps at Γ, and r²SCAN at one other k-point lined up the sheet and the film's middle by the potentials at their atoms. The insulator's edges are medians over 6 cells of the glass alone, which PET-MAD quenched and r²SCAN relaxed. They are from PBE0 with 1/ε∞ of exact exchange, in one snapshot of PET-MAD's zero-point and 300 K vibrations. The sheet is cut from the 2H crystal, as r²SCAN+rVV10 relaxes that. Its edges are the free sheet's in HSE06, each moved as spin–orbit coupling moves r²SCAN's. The code is our DFT code, but for the crystal, the spin–orbit shifts and the glass's ε∞, which are VASP's.", "check_against_measurements": {"summary": "This method failed its check, against 20 barriers for holes by photoemission on MoS₂ and WS₂ of one or more layers. A change of insulator was 1.31 eV off (root mean square), where 0.5 was allowed and predicting no change gives 1.28. The values were 1.0 eV off, and the worst, one each of TiO₂ and ZnO, 2.5 eV. Three changes of channel on silica were 0.95 eV off, against 0.57. Six conduction edges by internal photoemission were from 0.4 eV too low to 1.4 eV too high. These figures are from before hydrogen was tethered to the anions in the melt. The channel's gap, which the barrier for electrons subtracts, is unchecked, as are the density, the permittivity and the bonds.", "properties": {}}, "caveats": ["The barriers rest on the dipoles of the film's faces, which the potential and the assumed amount of hydrogen set, and the standard errors leave that out. The potential feels no long-range field, and nothing keeps a film unpolarised. So a stack's barriers are for the film's middle, between faces whose own can differ by 2 eV. An insulator that is grown on a sheet may meet it quite differently, and its screening of the sheet's gap isn't included.", "A stack has a gap if r²SCAN gives it over 0.3 eV at its one k-point. The others are averaged in, and the mean is unsound if they are the majority.", "By our own rule, a cell is partly crystallised if its cations' strongest Bragg peak is over half a perfect crystal's. Glassy ones have 0.15 to 0.4 of it, and some lie between.", "The hybrid's gaps of these glasses can miss those of real films by about 2 eV either way. Silica's is 9.9 eV against a measured 8.9 (Afanas'ev and Stesmans, 2000).", "The quick quench leaves defects in some films, such as molecules of water, or silicon with under four anions."], "this_stack": {"electron_barrier_ev": 2.705, "hole_barrier_ev": 0.636, "r2scan_gap_at_one_k_point_ev": 1.831}, "mean_of_all_stacks": {"electron_barrier_ev": 3.035, "hole_barrier_ev": 0.305, "percent_with_a_gap": 100.0}, "partly_crystallised": false, "strongest_bragg_peak_of_the_cations": 0.261, "closest_pair_across_without_hydrogen": {"atoms": "S–O", "angstrom": 2.99}, "hydrogens_on_no_anion": 0, "oxygens_with_two_or_more_hydrogens": 0, "quench_ps": 14.7, "structure_from_learned_potential": {"lattice_angstrom": [[10.97, 0.0, 0.0], [-5.485, 9.5, 0.0], [0.0, 0.0, 24.811]], "sites_fractional": [["W", 0.1416, 0.663, 0.0514], ["S", 0.8099, 0.3289, 0.9869], ["S", 0.8068, 0.329, 0.1138], ["W", 0.3074, 0.9937, 0.0507], ["S", 0.9755, 0.6608, 0.9873], ["S", 0.9731, 0.6616, 0.113], ["W", 0.1419, 0.1624, 0.0508], ["S", 0.8084, 0.8295, 0.9863], ["S", 0.8079, 0.8276, 0.1126], ["W", 0.309, 0.4948, 0.051], ["S", 0.975, 0.1635, 0.9885], ["S", 0.9739, 0.1599, 0.1139], ["W", 0.4727, 0.8273, 0.0498], ["S", 0.1399, 0.494, 0.9911], ["S", 0.1416, 0.4947, 0.1143], ["W", 0.4746, 0.3295, 0.0495], ["S", 0.1417, 0.9957, 0.9879], ["S", 0.14, 0.994, 0.1135], ["W", 0.6414, 0.6617, 0.0491], ["S", 0.3068, 0.3285, 0.9868], ["S", 0.3094, 0.3287, 0.1133], ["W", 0.8088, 0.9949, 0.05], ["S", 0.4729, 0.6609, 0.9865], ["S", 0.4762, 0.6633, 0.1126], ["W", 0.6425, 0.1646, 0.0498], ["S", 0.3065, 0.8277, 0.9871], ["S", 0.3091, 0.829, 0.114], ["W", 0.8074, 0.4942, 0.0497], ["S", 0.4732, 0.1606, 0.9876], ["S", 0.4748, 0.1628, 0.1122], ["W", 0.9742, 0.8277, 0.0496], ["S", 0.6413, 0.4949, 0.9857], ["S", 0.6415, 0.4958, 0.1122], ["W", 0.9726, 0.3272, 0.0519], ["S", 0.6417, 0.9961, 0.9882], ["S", 0.6399, 0.9959, 0.1113], ["O", 0.4432, 0.3626, 0.3023], ["La", 0.1593, 0.7599, 0.6084], ["O", 0.8933, 0.2972, 0.3676], ["O", 0.6881, 0.5514, 0.5832], ["La", 0.1561, 0.1011, 0.5824], ["O", 0.9853, 0.8033, 0.8692], ["O", 0.8445, 0.0823, 0.8005], ["O", 0.2665, 0.9934, 0.4459], ["Nb", 0.9824, 0.8426, 0.7137], ["La", 0.1152, 0.3848, 0.5232], ["La", 0.7308, 0.3832, 0.4112], ["La", 0.2012, 0.9979, 0.858], ["O", 0.101, 0.9428, 0.3095], ["La", 0.0262, 0.6198, 0.852], ["O", 0.9067, 0.699, 0.6584], ["O", 0.7734, 0.3094, 0.6413], ["O", 0.0361, 0.5635, 0.5488], ["La", 0.7248, 0.5579, 0.282], ["O", 0.3364, 0.1133, 0.2328], ["O", 0.5109, 0.8467, 0.7662], ["Nb", 0.9915, 0.1972, 0.3854], ["O", 0.3356, 0.5488, 0.5711], ["La", 0.6391, 0.5577, 0.6807], ["Nb", 0.461, 0.2091, 0.2923], ["O", 0.6684, 0.4307, 0.7452], ["O", 0.0426, 0.8612, 0.5514], ["O", 0.2721, 0.6814, 0.441], ["O", 0.9038, 0.395, 0.8076], ["O", 0.4717, 0.5494, 0.4682], ["O", 0.3997, 0.3614, 0.6601], ["La", 0.5391, 0.1195, 0.6513], ["La", 0.8906, 0.135, 0.6527], ["O", 0.6343, 0.0535, 0.5621], ["Nb", 0.5676, 0.8364, 0.6914], ["La", 0.1018, 0.7506, 0.4753], ["O", 0.2465, 0.7425, 0.2789], ["La", 0.6417, 0.0863, 0.7978], ["La", 0.4603, 0.418, 0.5443], ["O", 0.371, 0.0854, 0.3501], ["O", 0.2383, 0.2564, 0.5161], ["O", 0.662, 0.5473, 0.3779], ["O", 0.1647, 0.1671, 0.3855], ["La", 0.9436, 0.9574, 0.2462], ["O", 0.9415, 0.5383, 0.4388], ["O", 0.7057, 0.8483, 0.642], ["Nb", 0.16, 0.3627, 0.251], ["O", 0.5933, 0.6136, 0.2237], ["O", 0.1873, 0.9139, 0.6802], ["O", 0.0962, 0.9792, 0.7741], ["O", 0.0263, 0.3115, 0.7148], ["O", 0.1289, 0.6015, 0.6725], ["O", 0.0524, 0.1019, 0.8714], ["O", 0.4889, 0.6402, 0.7019], ["O", 0.4249, 0.8482, 0.6561], ["O", 0.6095, 0.9066, 0.8667], ["O", 0.56, 0.977, 0.3054], ["La", 0.7274, 0.7821, 0.3945], ["O", 0.5043, 0.1709, 0.8585], ["O", 0.0993, 0.2857, 0.6087], ["O", 0.1619, 0.7983, 0.3715], ["O", 0.2406, 0.5743, 0.7711], ["O", 0.3934, 0.1458, 0.588], ["O", 0.9831, 0.8729, 0.4184], ["O", 0.4444, 0.0897, 0.7379], ["O", 0.649, 0.2937, 0.3255], ["O", 0.948, 0.5853, 0.3177], ["O", 0.7642, 0.7823, 0.3051], ["O", 0.312, 0.8463, 0.5351], ["O", 0.8956, 0.0523, 0.555], ["La", 0.912, 0.4647, 0.7177], ["O", 0.988, 0.3474, 0.2378], ["O", 0.8659, 0.0635, 0.4325], ["La", 0.1029, 0.5376, 0.374], ["La", 0.5023, 0.7535, 0.2621], ["Nb", 0.7559, 0.0544, 0.5073], ["O", 0.9684, 0.7509, 0.2354], ["La", 0.2822, 0.1625, 0.7196], ["La", 0.4516, 0.0805, 0.507], ["La", 0.7698, 0.1833, 0.2804], ["O", 0.6165, 0.2708, 0.2305], ["O", 0.0132, 0.6977, 0.7587], ["La", 0.8036, 0.4154, 0.5573], ["La", 0.8219, 0.8722, 0.8342], ["O", 0.3111, 0.5245, 0.2254], ["Nb", 0.1548, 0.9912, 0.3858], ["O", 0.7333, 0.9696, 0.2248], ["O", 0.4796, 0.6956, 0.3556], ["O", 0.1246, 0.3647, 0.4278], ["O", 0.2488, 0.811, 0.8386], ["O", 0.678, 0.0466, 0.7018], ["La", 0.4389, 0.733, 0.5089], ["La", 0.4068, 0.67, 0.8375], ["O", 0.9288, 0.1011, 0.3185], ["La", 0.4189, 0.8918, 0.3767], ["La", 0.2492, 0.4747, 0.6699], ["La", 0.3833, 0.4504, 0.3871], ["La", 0.815, 0.7992, 0.5696], ["La", 0.5492, 0.407, 0.8234], ["O", 0.1447, 0.1922, 0.2291], ["O", 0.1713, 0.4929, 0.8737], ["La", 0.0592, 0.2956, 0.8069], ["O", 0.1798, 0.3921, 0.3266], ["O", 0.8036, 0.7918, 0.7422], ["O", 0.015, 0.0107, 0.67], ["O", 0.5804, 0.9929, 0.456], ["La", 0.2636, 0.7956, 0.7431], ["Nb", 0.0899, 0.76, 0.2913], ["O", 0.321, 0.2954, 0.7958], ["O", 0.8538, 0.2566, 0.5026], ["O", 0.594, 0.6274, 0.838], ["O", 0.6058, 0.3296, 0.4948], ["O", 0.6934, 0.8427, 0.5001], ["H", 0.722, 0.9836, 0.1871], ["H", 0.5753, 0.2441, 0.1949], ["H", 0.2649, 0.1428, 0.2269], ["H", 0.508, 0.5395, 0.2074], ["H", 0.1636, 0.4686, 0.9115], ["H", 0.039, 0.1217, 0.9082], ["H", 0.6175, 0.9344, 0.9041], ["H", 0.5236, 0.1687, 0.8964]]}, "structure_after_r2scan": {"lattice_angstrom": [[10.97, 0.0, 0.0], [-5.485, 9.5, 0.0], [0.0, 0.0, 24.811]], "sites_fractional": [["W", 0.0926, 0.6498, 0.0511], ["S", 0.7609, 0.3164, 0.9864], ["S", 0.7601, 0.3167, 0.1134], ["W", 0.2595, 0.9819, 0.051], ["S", 0.9269, 0.6485, 0.9868], ["S", 0.9248, 0.6484, 0.1138], ["W", 0.0943, 0.1504, 0.0504], ["S", 0.7614, 0.8163, 0.986], ["S", 0.7598, 0.8146, 0.1128], ["W", 0.2603, 0.484, 0.0502], ["S", 0.9268, 0.1503, 0.9875], ["S", 0.9272, 0.1494, 0.1135], ["W", 0.4259, 0.8158, 0.0496], ["S", 0.091, 0.4834, 0.9881], ["S", 0.0939, 0.4833, 0.1143], ["W", 0.4263, 0.3171, 0.0496], ["S", 0.0941, 0.9829, 0.9877], ["S", 0.0925, 0.9825, 0.1138], ["W", 0.5936, 0.6493, 0.0493], ["S", 0.2595, 0.317, 0.9867], ["S", 0.2611, 0.3179, 0.1133], ["W", 0.7603, 0.9823, 0.0498], ["S", 0.4265, 0.6496, 0.9862], ["S", 0.4281, 0.6506, 0.1129], ["W", 0.5936, 0.1506, 0.0497], ["S", 0.2583, 0.8155, 0.987], ["S", 0.2605, 0.8159, 0.1142], ["W", 0.7599, 0.4823, 0.0497], ["S", 0.4242, 0.1486, 0.9872], ["S", 0.427, 0.1511, 0.1128], ["W", 0.9267, 0.8151, 0.0498], ["S", 0.5934, 0.4823, 0.9859], ["S", 0.5929, 0.4824, 0.1126], ["W", 0.9265, 0.3166, 0.0508], ["S", 0.5933, 0.9836, 0.9868], ["S", 0.5922, 0.983, 0.1125], ["O", 0.4615, 0.3684, 0.2986], ["La", 0.1806, 0.7784, 0.6102], ["O", 0.9121, 0.3025, 0.3665], ["O", 0.6987, 0.5574, 0.5868], ["La", 0.1683, 0.1118, 0.5762], ["O", 0.9945, 0.8042, 0.8734], ["O", 0.8503, 0.0707, 0.8196], ["O", 0.2942, 0.9999, 0.4465], ["Nb", 0.9849, 0.8459, 0.7109], ["La", 0.1369, 0.4045, 0.5181], ["La", 0.7508, 0.3786, 0.4115], ["La", 0.2026, 0.0042, 0.8576], ["O", 0.1205, 0.949, 0.3115], ["La", 0.0599, 0.6202, 0.8509], ["O", 0.914, 0.7018, 0.6575], ["O", 0.8066, 0.3171, 0.6421], ["O", 0.0552, 0.575, 0.5506], ["La", 0.7462, 0.5667, 0.2863], ["O", 0.3432, 0.102, 0.2352], ["O", 0.5055, 0.8524, 0.7681], ["Nb", 0.0137, 0.204, 0.3838], ["O", 0.3581, 0.5575, 0.5706], ["La", 0.6433, 0.5759, 0.6819], ["Nb", 0.4791, 0.2132, 0.291], ["O", 0.6789, 0.4082, 0.7246], ["O", 0.0593, 0.8677, 0.5516], ["O", 0.2848, 0.6782, 0.4442], ["O", 0.9046, 0.3898, 0.8098], ["O", 0.5009, 0.5633, 0.4665], ["O", 0.4123, 0.3741, 0.6637], ["La", 0.5591, 0.1803, 0.6688], ["La", 0.8932, 0.1442, 0.6471], ["O", 0.6659, 0.0675, 0.5618], ["Nb", 0.5704, 0.8578, 0.691], ["La", 0.1207, 0.7547, 0.4762], ["O", 0.2796, 0.757, 0.2784], ["La", 0.6517, 0.0656, 0.8114], ["La", 0.4829, 0.4261, 0.5415], ["O", 0.3976, 0.0963, 0.3507], ["O", 0.2597, 0.2696, 0.5117], ["O", 0.6833, 0.5481, 0.3793], ["O", 0.1844, 0.1708, 0.3853], ["La", 0.9611, 0.9613, 0.249], ["O", 0.9609, 0.541, 0.4373], ["O", 0.6931, 0.8506, 0.6394], ["Nb", 0.1769, 0.3605, 0.249], ["O", 0.6141, 0.6174, 0.2225], ["O", 0.1889, 0.9283, 0.6842], ["O", 0.078, 0.9871, 0.7759], ["O", 0.0603, 0.2949, 0.7154], ["O", 0.1479, 0.6154, 0.6734], ["O", 0.1, 0.1465, 0.8814], ["O", 0.4824, 0.6562, 0.7076], ["O", 0.431, 0.8789, 0.6592], ["O", 0.6016, 0.8474, 0.8672], ["O", 0.5949, 0.9786, 0.3119], ["La", 0.7399, 0.778, 0.4007], ["O", 0.5271, 0.1746, 0.8645], ["O", 0.1102, 0.2936, 0.6036], ["O", 0.1877, 0.8069, 0.3705], ["O", 0.1982, 0.5845, 0.7807], ["O", 0.4131, 0.1589, 0.593], ["O", 0.0055, 0.8771, 0.4204], ["O", 0.4321, 0.1345, 0.75], ["O", 0.6742, 0.3112, 0.3195], ["O", 0.9779, 0.5997, 0.3139], ["O", 0.7776, 0.7879, 0.3077], ["O", 0.3307, 0.8507, 0.5368], ["O", 0.9157, 0.0569, 0.5539], ["La", 0.9346, 0.4762, 0.7199], ["O", 0.0064, 0.3457, 0.2326], ["O", 0.888, 0.0698, 0.4307], ["La", 0.1248, 0.5459, 0.3719], ["La", 0.5293, 0.7594, 0.2671], ["Nb", 0.7791, 0.0637, 0.5054], ["O", 0.0032, 0.7702, 0.2324], ["La", 0.2456, 0.1741, 0.7172], ["La", 0.4749, 0.0856, 0.5141], ["La", 0.7888, 0.1864, 0.2803], ["O", 0.6122, 0.2253, 0.2273], ["O", 0.0131, 0.7095, 0.7596], ["La", 0.8236, 0.4229, 0.5592], ["La", 0.8234, 0.8386, 0.8305], ["O", 0.3263, 0.5184, 0.221], ["Nb", 0.1767, 0.9953, 0.3881], ["O", 0.7474, 0.9727, 0.2226], ["O", 0.4923, 0.6917, 0.3578], ["O", 0.1473, 0.3711, 0.4252], ["O", 0.2597, 0.8365, 0.8396], ["O", 0.6864, 0.0597, 0.7093], ["La", 0.4622, 0.7421, 0.5093], ["La", 0.4199, 0.6287, 0.8154], ["O", 0.9563, 0.1145, 0.3155], ["La", 0.44, 0.8985, 0.3795], ["La", 0.2603, 0.4819, 0.6615], ["La", 0.3995, 0.4484, 0.3874], ["La", 0.8334, 0.8094, 0.5735], ["La", 0.5465, 0.3614, 0.8043], ["O", 0.1606, 0.19, 0.2258], ["O", 0.2086, 0.4958, 0.8766], ["La", 0.0634, 0.2901, 0.8106], ["O", 0.1993, 0.397, 0.3243], ["O", 0.8018, 0.7997, 0.7363], ["O", 0.0066, 0.0035, 0.6625], ["O", 0.6021, 0.0017, 0.4567], ["La", 0.2708, 0.8158, 0.7456], ["Nb", 0.1217, 0.7751, 0.2891], ["O", 0.3213, 0.3319, 0.7907], ["O", 0.878, 0.2673, 0.5006], ["O", 0.6156, 0.5961, 0.818], ["O", 0.6283, 0.3364, 0.4958], ["O", 0.7158, 0.8494, 0.4991], ["H", 0.7373, 0.9848, 0.1848], ["H", 0.5511, 0.1714, 0.1981], ["H", 0.2747, 0.1359, 0.2299], ["H", 0.5218, 0.5421, 0.212], ["H", 0.2181, 0.4572, 0.9102], ["H", 0.0182, 0.1161, 0.9042], ["H", 0.5974, 0.8709, 0.9043], ["H", 0.551, 0.1934, 0.9021]]}, "definitions": "The barrier for holes is the channel's valence edge less the insulator's, and that for electrons is the insulator's conduction edge less the channel's. By our own rule, the glass's valence edge passes over one filled level for every 20 anions, which in oxides usually puts it 0.2 to 0.7 eV under the highest, and with nitrogen can put it further. Its conduction edge passes over up to as many empty levels that are spread over fewer than ten atoms.", "run_times": ["r²SCAN and HSE06 on the channel in our DFT code, 2 runs (3 to 12 atoms): 22 to 28 s each on 16 vCPUs (AMD EPYC, Intel Xeon).", "melt, quench and vibrations of the glass with PET-MAD, 6 runs (92 atoms): 1,123 to 1,785 s each on 4 vCPUs (AMD EPYC, Intel Xeon).", "r²SCAN relaxation of the glass in our DFT code, 6 runs (92 atoms): 192 to 1,268 s each on 16 vCPUs (AMD EPYC, Intel Xeon).", "levels of the glass in our DFT code, once with HSE06 and twice with dielectric-dependent PBE0, 6 runs (92 atoms): 231 to 415 s each on 16 vCPUs (AMD EPYC, Intel Xeon).", "melt and quench of the film with PET-MAD, 16 runs (120 atoms): 794 to 2,094 s each on 4 vCPUs (AMD EPYC, Intel Xeon).", "relaxation of the sheet on the film with PET-MAD and D3, 16 runs (156 atoms): 284 to 570 s each on 4 vCPUs (AMD EPYC, Intel Xeon).", "r²SCAN+rVV10 relaxation of the stack in our DFT code, 16 runs (156 atoms): 83 to 172 s each on 16 vCPUs (AMD EPYC, Intel Xeon)."]}